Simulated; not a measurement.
{"formula": "HgGa4As4Se", "space_group": "R3m", "property": "vacancy", "of": {"defect": "Hg vacancy", "charge": 0}, "method": {"name": "r²SCAN+rVV10 supercell, relaxed in a fixed cell", "program": "dft", "known_error": "In 25 pure metals the vacancy's energy was 0.3 eV from the measured one on average and up to 1.1 eV off, and five vacancies other than O's in compounds with a gap were 0.2 to 1.1 eV too low; no alloy or metallic compound was checked, and of magnetic compounds only two oxides, whose O vacancies were 0.3 and 0.9 eV too high."}, "notes": ["It is in a supercell of 70 atoms that repeats every 10.7 Å.", "This functional tends to spread holes that may really be localised, with a distortion and a deep level, and no starting structure was made to localise a single one.", "Only the neutral defect was calculated, though in a crystal with a gap a charged one may cost less.", "The values leave out spin–orbit coupling.", "The remaining notes are on the crystal's structure and ground state.", "Without spin–orbit coupling, a narrow gap in r²SCAN+rVV10 of a compound of Sb, Te, Hg or Tl can be too wide as well as too narrow.", "With spin–orbit coupling a gap in r²SCAN+rVV10 is usually too narrow, so it needn't be nearer the real one than the gap without."], "caution": "Some of these results are doubtful; see the notes after them.", "values": {"formation_energy_with_its_atom_put_in_its_element_eV": 1.22, "the_same_with_no_atom_moved_eV": 2.16, "element_as": "solid Hg (space group R-3m)", "change_of_net_moment_muB": 0.0}, "structure": {"cell": {"a": 4.026, "c": 50.365}, "sites": [["Hg", "3a", 0, 0, 0], ["Ga", "3a", 0, 0, 0.1949], ["Ga", "3a", 0, 0, 0.3992], ["Ga", "3a", 0, 0, 0.5925], ["Ga", "3a", 0, 0, 0.7971], ["As", "3a", 0, 0, 0.0503], ["As", "3a", 0, 0, 0.2436], ["As", "3a", 0, 0, 0.4479], ["As", "3a", 0, 0, 0.8457], ["Se", "3a", 0, 0, 0.6402]], "relaxed_in": "r²SCAN+rVV10", "starting_structure": "a calculated one, made by putting other elements into a structure from the Materials Project or the Crystallography Open Database and relaxing it with the learned potential PET-OMat"}, "ground_state": {"method": "r²SCAN+rVV10", "program": "dft", "energy_above_hull_meV_per_atom": 17, "magnetic_order": "none"}, "notes_on_the_results": {"notes": ["Relaxing moves the nearest atoms: 1 As by 0.33 Å inwards; 3 Se by 0.33 Å inwards. The distances that shorten by 0.4 Å or more, to under 3.6 Å, are 3 Se–Se from 4.03 to 3.43 Å.", "The crystal's gap in r²SCAN+rVV10 is 0.56 eV, and the vacancy leaves 2.0 holes in the valence band or near it. Electrons or holes crowd the band of so small a cell, and an estimate of that, 0.33 eV, has been taken off the energy. Even so, the vacancy's energy can lie 0.5 eV from a lone one's.", "A learned potential (PET-OMat) gave DFT its first guess, and found no other low minimum by pushing the atoms around this vacancy. From the undistorted crystal, DFT reached the same energy.", "The crystal lies above a mixture that has elemental Hg, so Hg's chemical potential in it may be above the element's, which would raise the energy by as much."]}, "run_times": {"this_property": ["The learned potential PET-OMat, relaxations of a supercell with a vacancy (69 atoms, 1 defect position): 56 s on 16 vCPUs (AMD EPYC).", "r²SCAN+rVV10 relaxation in a fixed cell, 3 runs (12 k-points): from 1.9 min (70 atoms, 5 steps) to 2.6 min (69 atoms, 6 steps) on 16 vCPUs (AMD EPYC), summing to 6.5 min.", "r²SCAN+rVV10 single point, 6 runs (69 atoms): from 60 s (12 k-points) to 2.6 min (32 k-points) on 16 vCPUs (AMD EPYC), summing to 12 min.", "r²SCAN+rVV10 single point, 2 runs (10 atoms): 27 s (84 k-points) and 61 s (224 k-points) on 4 vCPUs (AMD EPYC).", "Together these used 5.2 vCPU-hours.", "Its runs, timed or not, include those on the perfect crystal, but not any shared ones behind its element's energy."]}}